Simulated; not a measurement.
{"series": "MoF2* + H* → MoF* + HF*, on the clean faces of conductors", "what_changes": "the face", "about": "These values are gathered from the members' own records, and the series may have further members that aren't given here. A pair of members is compared in the methods that have both. The methods disagree on it if two put it in opposite orders, each by more than any stated margin, and it's otherwise too close to tell if one is within that margin. Signs are counted likewise. A percentage is null where the mean size is within the margin. Agreement between methods doesn't show that they're right.", "quantities": [{"quantity": "the reaction's energy, in eV", "methods_and_checks": ["Plane-wave PAW DFT. rev-vdW-DF2 made the structures and vibrations, from starts that learned potentials proposed, and r²SCAN+rVV10, optB88-vdW and RPBE are single points on those structures. optB88-vdW is close kin to rev-vdW-DF2, so their agreement shows little, and RPBE has no dispersion, so it binds large fragments too weakly. A star marks what is adsorbed. Each fragment is alone in its cell on a clean face, where a film that grows is crowded and rough. Energies are electronic, with no zero-point energy unless they say so. Against 9 binding energies of H, O and small molecules on Ru, Rh and Ir, derived from measurements, the mean absolute error was 0.33 eV (29% of the mean size) in rev-vdW-DF2, 0.49 (43%) in r²SCAN+rVV10, 0.33 (29%) in optB88-vdW and 0.29 (25%) in RPBE. In rev-vdW-DF2, all of them were too strong. RPBE's error is mostly that of NH₃ and two alkanes, which it binds too weakly or not at all. In rev-vdW-DF2, 7 differences between them of over 0.2 eV (0.61 on average) were 25% off, and 100% had the right sign. So rev-vdW-DF2 missed our pass mark (0.2 eV and 25%, with differences under 50% off and 85% right in sign). Trends between faces are barely tested. No measured case had a halogen, a precursor or a large ligand, or was on Mo or a compound. In all 26 whole reactions that were checked against tabulated enthalpies (of metal halides, carbonyls and RuO₄), all four methods put the way from the gaseous precursor to the film too far uphill, by a mean 1.6 to 1.9 eV a molecule (47% to 57% of the mean size). Their spread doesn't show this error, and how it's shared among the steps is unknown."], "members": [{"member": "Mo(110)", "rev-vdW-DF2": 1.98, "r²SCAN+rVV10": 2.13, "optB88-vdW": 2.03, "RPBE": 1.61}, {"member": "Mo(111)", "rev-vdW-DF2": 1.63, "r²SCAN+rVV10": 1.82, "optB88-vdW": 1.7, "RPBE": 1.56}, {"member": "Mo(321)", "rev-vdW-DF2": 1.47, "r²SCAN+rVV10": 1.7, "optB88-vdW": 1.55, "RPBE": 1.22}, {"member": "Mo₃Si(110)", "rev-vdW-DF2": 0.54, "r²SCAN+rVV10": 0.57, "optB88-vdW": 0.57, "RPBE": 0.39}, {"member": "Mo₅Si₃(110)", "rev-vdW-DF2": 1.03, "r²SCAN+rVV10": 1.18, "optB88-vdW": 1.08, "RPBE": 0.69}, {"member": "hexagonal MoSi₂(10-11)", "rev-vdW-DF2": 0.91, "r²SCAN+rVV10": 0.97, "optB88-vdW": 0.98, "RPBE": 0.56}, {"member": "tetragonal MoSi₂(110)", "rev-vdW-DF2": 1.23, "r²SCAN+rVV10": 1.43, "optB88-vdW": 1.29, "RPBE": 0.88}, {"member": "tetragonal MoSi₂(112)", "note": "MoF2* moves distant atoms of the slab by up to 0.54 Å, so its energy may include a change of the face itself.", "rev-vdW-DF2": -0.18, "r²SCAN+rVV10": -0.16, "optB88-vdW": 0.06, "RPBE": -0.5}, {"member": "β-Mo₂N(001)", "rev-vdW-DF2": 1.68, "r²SCAN+rVV10": 1.85, "optB88-vdW": 1.75, "RPBE": 1.37}], "agreement": {"margin": 0.05, "all methods but RPBE": {"on_each_member's_sign": {"agree": 8, "disagree": 1}, "on_each_pair's_order": {"agree": 35, "disagree": 0, "too_close_to_tell": 1}}, "all methods": {"on_each_member's_sign": {"agree": 8, "disagree": 1}, "on_each_pair's_order": {"agree": 34, "disagree": 0, "too_close_to_tell": 2}}, "r²SCAN+rVV10 against rev-vdW-DF2": {"on_each_member's_sign": {"agree": 9, "disagree": 0}, "on_each_pair's_order": {"agree": 35, "disagree": 0, "too_close_to_tell": 1}, "mean_difference": 0.133, "mean_absolute_difference_as_percent_of_the_mean_size": 11.3, "mean_absolute_difference_in_changes_between_members_as_percent_of_their_mean_size": 11.7}, "optB88-vdW against rev-vdW-DF2": {"on_each_member's_sign": {"agree": 8, "disagree": 1}, "on_each_pair's_order": {"agree": 35, "disagree": 0, "too_close_to_tell": 1}, "mean_difference": 0.08, "mean_absolute_difference_as_percent_of_the_mean_size": 6.8, "mean_absolute_difference_in_changes_between_members_as_percent_of_their_mean_size": 7.0}, "RPBE against rev-vdW-DF2": {"on_each_member's_sign": {"agree": 9, "disagree": 0}, "on_each_pair's_order": {"agree": 34, "disagree": 0, "too_close_to_tell": 2}, "mean_difference": -0.279, "mean_absolute_difference_as_percent_of_the_mean_size": 23.6, "mean_absolute_difference_in_changes_between_members_as_percent_of_their_mean_size": 14.6}}}, {"quantity": "the barrier, as the rise from the reactants to the highest of them, the top and the products, in eV", "methods_and_checks": ["Plane-wave PAW DFT. rev-vdW-DF2 made the structures and vibrations, from starts that learned potentials proposed, and r²SCAN+rVV10, optB88-vdW and RPBE are single points on those structures. optB88-vdW is close kin to rev-vdW-DF2, so their agreement shows little, and RPBE has no dispersion, so it binds large fragments too weakly. A star marks what is adsorbed. Each fragment is alone in its cell on a clean face, where a film that grows is crowded and rough. Energies are electronic, with no zero-point energy unless they say so. Against 15 barriers of small molecules on Ru, Rh, Ir and NiAl, derived from measurements (three are those of functionals that match molecular beams, one of them RPBE), the mean absolute error was 0.41 eV (46% of the mean size) in rev-vdW-DF2, 0.50 (55%) in r²SCAN+rVV10, 0.35 (39%) in optB88-vdW and 0.16 (18%) in RPBE. On average rev-vdW-DF2 put the 7 from the gas 0.56 eV (77%) too low, the 5 splittings on the surface 0.29 eV (31%) too low and the 3 recombinations 0.28 eV (22%) too high. In rev-vdW-DF2, 29 differences between them of over 0.2 eV (0.87 on average) were 58% off, and 86% had the right sign. So rev-vdW-DF2 missed our pass mark (0.2 eV and 25%, with differences under 50% off and 85% right in sign). RPBE met it. Trends between faces are barely tested. No measured case had a halogen, a precursor or a large ligand, or was on Mo or a silicide. In all 26 whole reactions that were checked against tabulated enthalpies (of metal halides, carbonyls and RuO₄), all four methods put the way from the gaseous precursor to the film too far uphill, by a mean 1.6 to 1.9 eV a molecule (47% to 57% of the mean size). Their spread doesn't show this error, and how it's shared among the steps is unknown."], "members": [{"member": "Mo(110)", "rev-vdW-DF2": 2.25, "r²SCAN+rVV10": 2.45, "optB88-vdW": 2.29, "RPBE": 1.96}, {"member": "Mo(111)", "rev-vdW-DF2": 1.71, "r²SCAN+rVV10": 1.93, "optB88-vdW": 1.77, "RPBE": 1.71}, {"member": "Mo(321)", "rev-vdW-DF2": 1.94, "r²SCAN+rVV10": 2.12, "optB88-vdW": 2.02, "RPBE": 1.86}, {"member": "Mo₃Si(110)", "rev-vdW-DF2": 1.25, "r²SCAN+rVV10": 1.31, "optB88-vdW": 1.22, "RPBE": 1.08}, {"member": "Mo₅Si₃(110)", "rev-vdW-DF2": 1.19, "r²SCAN+rVV10": 1.33, "optB88-vdW": 1.25, "RPBE": 1.12}, {"member": "hexagonal MoSi₂(10-11)", "rev-vdW-DF2": 1.29, "r²SCAN+rVV10": 1.34, "optB88-vdW": 1.38, "RPBE": 0.91}, {"member": "tetragonal MoSi₂(110)", "rev-vdW-DF2": 1.4, "r²SCAN+rVV10": 1.61, "optB88-vdW": 1.45, "RPBE": 0.96}, {"member": "tetragonal MoSi₂(112)", "note": "MoF2* moves distant atoms of the slab by up to 0.54 Å, so its energy may include a change of the face itself. The top moves distant atoms of the slab by up to 0.46 Å, so its energy may include a change of the face itself.", "rev-vdW-DF2": 0.52, "r²SCAN+rVV10": 0.52, "optB88-vdW": 0.76, "RPBE": 0.37}, {"member": "β-Mo₂N(001)", "rev-vdW-DF2": 1.86, "r²SCAN+rVV10": 2.03, "optB88-vdW": 1.95, "RPBE": 1.65}], "agreement": {"margin": 0.05, "all methods but RPBE": {"on_each_member's_sign": {"agree": 9, "disagree": 0}, "on_each_pair's_order": {"agree": 33, "disagree": 0, "too_close_to_tell": 3}}, "all methods": {"on_each_member's_sign": {"agree": 9, "disagree": 0}, "on_each_pair's_order": {"agree": 29, "disagree": 5, "too_close_to_tell": 2}}, "r²SCAN+rVV10 against rev-vdW-DF2": {"on_each_member's_sign": {"agree": 9, "disagree": 0}, "on_each_pair's_order": {"agree": 33, "disagree": 0, "too_close_to_tell": 3}, "mean_difference": 0.137, "mean_absolute_difference_as_percent_of_the_mean_size": 9.2, "mean_absolute_difference_in_changes_between_members_as_percent_of_their_mean_size": 15.5}, "optB88-vdW against rev-vdW-DF2": {"on_each_member's_sign": {"agree": 9, "disagree": 0}, "on_each_pair's_order": {"agree": 34, "disagree": 0, "too_close_to_tell": 2}, "mean_difference": 0.0756, "mean_absolute_difference_as_percent_of_the_mean_size": 5.5, "mean_absolute_difference_in_changes_between_members_as_percent_of_their_mean_size": 12.3}, "RPBE against rev-vdW-DF2": {"on_each_member's_sign": {"agree": 9, "disagree": 0}, "on_each_pair's_order": {"agree": 29, "disagree": 4, "too_close_to_tell": 3}, "mean_difference": -0.199, "mean_absolute_difference_as_percent_of_the_mean_size": 13.3, "mean_absolute_difference_in_changes_between_members_as_percent_of_their_mean_size": 29.3}}}]}